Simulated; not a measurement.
{"formula": "Zr3TaRu4", "space_group": "Pmmm", "property": "Bader charges", "method": {"name": "r²SCAN, with Bader's analysis of the density", "program": "our DFT code", "known_error": "In our tests on over 100 crystals, our DFT code's and VASP's mean charges of an element differed by 0.01 e in the median, and by about 0.3 e at most, in perchlorates, where our DFT code's match a calculation with all the electrons."}, "notes": ["Sites are numbered by element in the order of the structure's list, and are given only where an element's atoms differ by 0.05 e or more.", "A Bader charge is not an oxidation state: in a salt it's usually smaller, and in an alloy it also counts how the atoms share the space.", "Our own script averages the atoms' charges, and gives any maximum of the density on a bond between two like atoms of a non-metal or metalloid to those atoms.", "Electrons between the atoms, as in an electride, count as an atom's unless the density has a maximum there.", "The values leave out spin–orbit coupling."], "structure": {"cell": {"a": 3.227, "b": 4.576, "c": 9.141}, "sites": [["Zr", "1a", 0, 0, 0], ["Zr", "2r", 0, 0.5, 0.2529], ["Ta", "1c", 0, 0, 0.5], ["Ru", "1f", 0.5, 0.5, 0], ["Ru", "1h", 0.5, 0.5, 0.5], ["Ru", "2s", 0.5, 0, 0.2593]], "relaxed_in": "r²SCAN", "starting_structure": "a calculated one from the Alexandria database"}, "values": {"mean_charges_e": {"Zr": 1.55, "Ta": 1.14, "Ru": -1.45}, "charges_of_unlike_sites_e": {"Ru1": -1.57, "Ru2": -1.32, "Ru3": -1.46}, "mean_basin_volumes_Å3": {"Zr": 12.8, "Ta": 14.3, "Ru": 20.5}}, "ground_state": {"method": "r²SCAN", "program": "our DFT code", "energy_above_hull_meV_per_atom": 22, "magnetic_order": "none"}, "run_times": {"this_property": ["Our DFT code, r²SCAN single point with Bader charges (8 atoms, 640 k-points): 53 s on 4 vCPUs (Intel Xeon)."]}}